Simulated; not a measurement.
{"subject": "A step of wet etching: the Zr–O bond of ZrF₃–OZr(OH)₃, attacked in water by H₃PO₄, with 3 further water molecules", "context": "The cluster is a free molecule that stands for one site of ZrO₂, with no lattice to hold it. A metal starts with at most four neighbours here, fewer than it has in many solids, and so may react far more easily than its film. Its levels include its uptake of water, which is taken to be fast, so they aren't like for like with a nonmetal's. It can take up only the case's own few waters, which it shares with any second metal, so it may still have too few. The etchant is met in hot phosphoric acid. Clusters and etchants are crossed systematically, so this needn't be a workable etch, and one step's rate isn't a film's etch rate.", "cluster_smiles": "[OH][Zr]([OH])([OH])[O:2][Zr:1]([F])([F])[F]", "etchant_smiles": "[OH:3]P(O)(O)=O", "numbered_atoms": "1 is the centre, 2 leaves it, and 3 or an atom like it attacks. Protons on N, O, S and halogens are free to move, so the names are of the starting forms.", "total_charge": 0, "method": {"search": "A learned potential (OrbMol-v2), with a correction for the solvent that we fitted to DFT, searched at random for the complexes, intermediates and saddles, with protons passing directly or by way of the other molecules. It kept only paths on which the named etchant breaks the named bond, though a water may bind the centre too, and which leave the cluster's other bonds whole. So an attack by another of the molecules, on another bond or on a capping group may be faster. It also left out structures with a further bridge to a metal, which can be much lower. Most of that search ran on a quicker network that we taught to copy the potential, which then refined the lowest. A second search tried more of the waters on each metal, and other ways of sharing them and their protons, at the minima and saddles of the likelier paths, and a third did so again at those that then seemed to decide the barrier. DFT converged those that seemed clearly lower, and ωB97M-V chose among them. B3LYP-D4 binds each of a metal's ligands about 10 kJ/mol more weakly than ωB97M-V. That, and its liking for H₃O⁺, were then allowed for in choosing those forms, the paths and the side wells. All structures are closed shells, so no path by way of radicals, or of the solid's own electrons and holes, was searched.", "structures_and_vibrations": "B3LYP-D4 in PySCF, in a C-PCM continuum of water with SMD's radii (but at least 2 Å for metals), then converged the lowest candidates, followed each saddle downhill to both its ends by relaxations in short steps, and gave the vibrations, by differences of its forces. Its basis is def2-SVP on H to F, and def2-TZVP on heavier atoms without the main groups' f functions, with diffuse functions on N, chalcogens and halogens. Every structure, vibration and energy here is from DFT or beyond. ", "energies": "Final energies are single points by PySCF, in the def2-TZVPD basis with density fitting, in SMD's continuum of water at 25 °C, with SMD18's radii for Br and I and at least 2 Å for each metal. Elements past Kr have def2's scalar-relativistic core potentials, and there is no other relativity, no spin–orbit coupling and no counterpoise correction. The second continuum is C-PCM, with 1.2 times the van der Waals radii (1.32 Å for H, and at least 2.4 Å for metals) and no surface tensions. The values in a vacuum are on the same structures. There most ions with two or more negative charges don't bind their last electrons, which only the basis holds in. CCSD(T) is a composite estimate of its basis limit in a vacuum, with ωB97M-V's solvation energy added: Hartree–Fock in quadruple zeta, MP2's correlation extrapolated from triple and quadruple zeta (both by PySCF), and Psi4's DLPNO-CCSD(T) less its local MP2 in triple zeta, with its normal cut-offs, but for a tight one on pairs and looser ones on triples. The bases are jun-cc-pV(n+d)Z for H, B to F and Al to Cl, cc-pwCVnZ for the d block, and aug-cc-pwCVnZ less its highest diffuse shell for the heavier p block, with core potentials from Cu on. The d block's outer cores and the heavier p block's d shells are correlated, and other cores are frozen. On 14 small reactions of ours, the local approximation was 0.014 eV (0.6% of their mean size) from canonical CCSD(T) on average, and at most 0.04 eV (3%), and bound every complex a little too weakly.", "charges_and_bond_orders": "Charges, Wiberg's bond orders (both in intrinsic atomic orbitals) and frontier levels are ωB97M-V's in SMD. Atoms are numbered by their lines in that point's own structure, and angles are in degrees.", "free_energies": "A free energy adds to each method's energy the zero-point and thermal terms of a rigid rotor and harmonic oscillator, with Grimme's free-rotor entropy for soft modes, at 1 mol/L. Each state is the lowest arrangement that was found for it, with no symmetry number or entropy of conformers, so values are for one bond. Changes of conformer and of hydrogen bonds, the moves of protons away from an intermediate's centre or within the reactants' and products' complexes, and a metal's uptake of water are all taken to be fast.", "barriers_and_rates": "The barrier is the largest rise in free energy along the path, from the separate reactants, their complex, or any intermediate that is reached before that rise's top. B3LYP-D4, with estimated thermal terms, judges which minima off the path are so reached. But where such a minimum seemed deep enough to raise the barrier, and its way in lay within about 30 kJ/mol of that top, ωB97M-V at 25 °C settles it for all methods. Every method's barrier is along the path that is lowest by ωB97M-V, which needn't be its own lowest. Rates are Eyring's, with no tunnelling or recrossing. The continuum is that of pure water at 25 °C at every temperature, which is a rough stand-in for a hot or concentrated bath, and its own entropy is counted in the energy. Bringing molecules together costs a gas's entropy here, so a barrier from the separate reactants probably grows too fast with temperature, by roughly 15 kJ/mol in 100 K, and these rates give no reliable activation energy."}, "known_errors": "These calculations missed their check against measurements, in every method. On 31 measured rates of molecules in water, ωB97M-V's barriers are 13 kJ/mol (17%) off on average, which is over a hundredfold in rate. It orders 49 of 53 clearly different pairs of molecules' rates rightly, but its differences are about as far off as the measured ones are large. Against 19 etch rates of Si, Ge and their compounds, each taken as one site's barrier, it's 27 kJ/mol (30%) off, and orders only 16 of 21 clear pairs rightly, so it doesn't predict selectivities. Its 22 activation energies are 30 kJ/mol (51%) too low on average. No molecule tested an oxidation, fluoride's attack on Si, or any bond of Si or Ge but Si–O, and nothing tested HfO₂, ZrO₂, a low-k film or any III–V compound but AlN. For metals, ωB97M-V's barriers are 15 kJ/mol (29%) too low on average for eight exchanges on dissolved Al and Ga. Against nine etch rates of metals' oxides they are 44 (54%) too low, and order only 8 of 14 clear pairs rightly. In our own tests, three new searches in place of the one, with an earlier and less thorough way of following them up, moved 102 barriers by 4 kJ/mol (6%) on average, 13 of them by over 10, and by at most 26. Converging and vibrating the structures again in a triple-zeta basis on every atom moved 21 smaller cases' barriers by 1.2 kJ/mol (1.4%) on average, and by at most 4. The forces leave out the grid's response. Adding it, on a finer grid, moved 34 structures' free energies by 0.3 kJ/mol on average (0.4% of a typical barrier), and by at most 3.", "separate_reactants": {"about": "The zero of every level is the cluster alone at 1 mol/L, and the etchant together with its waters at 1 mol/L, each in the continuum. Its metal has taken up no more water there, so the other levels include any that it then binds.", "cluster": {"centre": "Zr6", "centre's_charge": 2.01, "centre's_neighbours": [{"atoms": "Zr6–O5", "group": "O(Zr), which leaves", "length_ang": 1.915, "bond_order": 1.05, "charge": -0.82, "hydrogen_bonds_accepted": 0}, {"atoms": "Zr6–F7", "group": "F", "length_ang": 1.956, "bond_order": 0.74, "charge": -0.56, "hydrogen_bonds_accepted": 0, "angle_from_the_leaving_atom": 107}, {"atoms": "Zr6–F8", "group": "F", "length_ang": 1.956, "bond_order": 0.73, "charge": -0.56, "hydrogen_bonds_accepted": 0, "angle_from_the_leaving_atom": 108}, {"atoms": "Zr6–F9", "group": "F", "length_ang": 1.955, "bond_order": 0.73, "charge": -0.56, "hydrogen_bonds_accepted": 0, "angle_from_the_leaving_atom": 108}], "highest_filled_eV": -11.29, "lowest_empty_eV": 0.469, "imaginary_modes_counted_as_real_per_cm": ["26i"]}, "etchant_with_its_waters": {"molecules": "H₃PO₄ + 3 H₂O", "highest_filled_eV": -11.023, "imaginary_modes_counted_as_real_per_cm": ["14i"]}}, "mechanism": "binding first: the metal takes a new group, beside its waters or in place of one, and the bond breaks afterwards", "lowest_path_found": [{"point": "the reactants' complex", "molecules": "Zr₂H₁₀O₇F₃⁺ + H₂PO₄⁻", "free_energy_at_25_C_kJ_per_mol": {"ωB97M-V": -102.3, "PBE0-D3(BJ)": -88.2, "r²SCAN-D4": -103.0, "LC-ωPBE-D3(BJ)": -99.4, "ωB97M-V in C-PCM": -129.5}, "energy_without_thermal_terms_by_ωB97M-V_kJ_per_mol": -189.3, "centre": "Zr6", "centre's_charge": 1.85, "centre's_neighbours": [{"atoms": "Zr6–O5", "group": "O(Zr), which leaves", "length_ang": 2.011, "bond_order": 0.78, "charge": -0.81, "hydrogen_bonds_accepted": 0}, {"atoms": "Zr6–O4", "group": "OH₂", "length_ang": 2.266, "bond_order": 0.34, "charge": -0.72, "hydrogen_bonds_accepted": 0, "angle_from_the_leaving_atom": 87}, {"atoms": "Zr6–F7", "group": "F", "length_ang": 1.977, "bond_order": 0.71, "charge": -0.56, "hydrogen_bonds_accepted": 0, "angle_from_the_leaving_atom": 98}, {"atoms": "Zr6–F8", "group": "F", "length_ang": 2.018, "bond_order": 0.61, "charge": -0.56, "hydrogen_bonds_accepted": 1, "angle_from_the_leaving_atom": 97}, {"atoms": "Zr6–F9", "group": "F", "length_ang": 2.012, "bond_order": 0.62, "charge": -0.61, "hydrogen_bonds_accepted": 0, "angle_from_the_leaving_atom": 161}, {"atoms": "Zr6–O17", "group": "OH₂", "length_ang": 2.247, "bond_order": 0.37, "charge": -0.72, "hydrogen_bonds_accepted": 0, "angle_from_the_leaving_atom": 83}]}, {"point": "saddle 1", "what": "Between the two ends of its descents, Zr6–O13 forms.", "unstable_mode_per_cm": "61i", "that_mode_mostly_changes": ["Zr6–O13"], "free_energy_at_25_C_kJ_per_mol": {"ωB97M-V": -89.6, "PBE0-D3(BJ)": -71.9, "r²SCAN-D4": -89.8, "LC-ωPBE-D3(BJ)": -86.0, "ωB97M-V in C-PCM": -119.2}, "energy_without_thermal_terms_by_ωB97M-V_kJ_per_mol": -172.7, "centre": "Zr6", "centre's_charge": 1.9, "centre's_neighbours": [{"atoms": "Zr6–O5", "group": "O(Zr), which leaves", "length_ang": 1.953, "bond_order": 0.92, "charge": -0.81, "hydrogen_bonds_accepted": 0}, {"atoms": "Zr6–F7", "group": "F", "length_ang": 2.029, "bond_order": 0.59, "charge": -0.57, "hydrogen_bonds_accepted": 1, "angle_from_the_leaving_atom": 92}, {"atoms": "Zr6–F8", "group": "F", "length_ang": 1.964, "bond_order": 0.73, "charge": -0.56, "hydrogen_bonds_accepted": 0, "angle_from_the_leaving_atom": 111}, {"atoms": "Zr6–F9", "group": "F", "length_ang": 1.982, "bond_order": 0.67, "charge": -0.59, "hydrogen_bonds_accepted": 0, "angle_from_the_leaving_atom": 132}, {"atoms": "Zr6–O13", "group": "O(P)", "length_ang": 3.209, "bond_order": 0.06, "charge": -1.03, "hydrogen_bonds_accepted": 1, "angle_from_the_leaving_atom": 70}, {"atoms": "Zr6–O16", "group": "OH₂", "length_ang": 2.224, "bond_order": 0.39, "charge": -0.73, "hydrogen_bonds_accepted": 0, "angle_from_the_leaving_atom": 95}]}, {"point": "intermediate 1", "what": "an intermediate with the bond whole, and a new group other than water on the metal", "molecules": "Zr₂H₁₂PO₁₁F₃", "free_energy_at_25_C_kJ_per_mol": {"ωB97M-V": -137.9, "PBE0-D3(BJ)": -108.5, "r²SCAN-D4": -130.4, "LC-ωPBE-D3(BJ)": -129.4, "ωB97M-V in C-PCM": -177.0}, "energy_without_thermal_terms_by_ωB97M-V_kJ_per_mol": -224.6, "centre": "Zr6", "centre's_charge": 1.81, "centre's_neighbours": [{"atoms": "Zr6–O5", "group": "O(Zr), which leaves", "length_ang": 1.974, "bond_order": 0.89, "charge": -0.79, "hydrogen_bonds_accepted": 0}, {"atoms": "Zr6–F7", "group": "F", "length_ang": 2.001, "bond_order": 0.66, "charge": -0.59, "hydrogen_bonds_accepted": 0, "angle_from_the_leaving_atom": 103}, {"atoms": "Zr6–F8", "group": "F", "length_ang": 2.061, "bond_order": 0.53, "charge": -0.61, "hydrogen_bonds_accepted": 1, "angle_from_the_leaving_atom": 91}, {"atoms": "Zr6–F9", "group": "F", "length_ang": 2.008, "bond_order": 0.64, "charge": -0.6, "hydrogen_bonds_accepted": 0, "angle_from_the_leaving_atom": 98}, {"atoms": "Zr6–O13", "group": "O(P)", "length_ang": 2.147, "bond_order": 0.49, "charge": -0.98, "hydrogen_bonds_accepted": 0, "angle_from_the_leaving_atom": 93}, {"atoms": "Zr6–O16", "group": "OH₂", "length_ang": 2.366, "bond_order": 0.26, "charge": -0.72, "hydrogen_bonds_accepted": 0, "angle_from_the_leaving_atom": 171}]}, {"point": "saddle 2", "what": "Between the two ends of its descents, H25 moves from O14 to O5.", "unstable_mode_per_cm": "974i", "that_mode_mostly_changes": ["O5–H25", "O14–H25"], "free_energy_at_25_C_kJ_per_mol": {"ωB97M-V": -117.5, "PBE0-D3(BJ)": -91.0, "r²SCAN-D4": -114.6, "LC-ωPBE-D3(BJ)": -112.5, "ωB97M-V in C-PCM": -149.5}, "energy_without_thermal_terms_by_ωB97M-V_kJ_per_mol": -194.4, "centre": "Zr6", "centre's_charge": 1.87, "centre's_neighbours": [{"atoms": "Zr6–O5", "group": "O(Zr), which leaves", "length_ang": 2.167, "bond_order": 0.5, "charge": -0.84, "hydrogen_bonds_accepted": 1}, {"atoms": "Zr6–F7", "group": "F", "length_ang": 1.99, "bond_order": 0.68, "charge": -0.58, "hydrogen_bonds_accepted": 0, "angle_from_the_leaving_atom": 92}, {"atoms": "Zr6–F8", "group": "F", "length_ang": 2.049, "bond_order": 0.54, "charge": -0.58, "hydrogen_bonds_accepted": 1, "angle_from_the_leaving_atom": 91}, {"atoms": "Zr6–F9", "group": "F", "length_ang": 1.994, "bond_order": 0.68, "charge": -0.58, "hydrogen_bonds_accepted": 0, "angle_from_the_leaving_atom": 178}, {"atoms": "Zr6–O13", "group": "O(P)", "length_ang": 2.089, "bond_order": 0.63, "charge": -0.95, "hydrogen_bonds_accepted": 0, "angle_from_the_leaving_atom": 82}, {"atoms": "Zr6–O15", "group": "OH₂", "length_ang": 2.269, "bond_order": 0.36, "charge": -0.72, "hydrogen_bonds_accepted": 0, "angle_from_the_leaving_atom": 82}], "other_changing_bonds": [{"atoms": "O5–H25", "length_ang": 1.238, "bond_order": 0.38}, {"atoms": "O14–H25", "length_ang": 1.197, "bond_order": 0.43}]}, {"point": "intermediate 2", "what": "an intermediate with the bond whole, and a new group other than water on the metal", "molecules": "Zr₂H₁₂PO₁₁F₃", "free_energy_at_25_C_kJ_per_mol": {"ωB97M-V": -142.7, "PBE0-D3(BJ)": -113.5, "r²SCAN-D4": -132.5, "LC-ωPBE-D3(BJ)": -139.0, "ωB97M-V in C-PCM": -167.1}, "energy_without_thermal_terms_by_ωB97M-V_kJ_per_mol": -230.9, "centre": "Zr6", "centre's_charge": 1.88, "centre's_neighbours": [{"atoms": "Zr6–O5", "group": "OH(Zr), which leaves", "length_ang": 2.181, "bond_order": 0.44, "charge": -0.82, "hydrogen_bonds_accepted": 0}, {"atoms": "Zr6–F7", "group": "F", "length_ang": 2.027, "bond_order": 0.58, "charge": -0.58, "hydrogen_bonds_accepted": 1, "angle_from_the_leaving_atom": 82}, {"atoms": "Zr6–F8", "group": "F", "length_ang": 1.986, "bond_order": 0.7, "charge": -0.57, "hydrogen_bonds_accepted": 0, "angle_from_the_leaving_atom": 177}, {"atoms": "Zr6–F9", "group": "F", "length_ang": 1.974, "bond_order": 0.72, "charge": -0.56, "hydrogen_bonds_accepted": 0, "angle_from_the_leaving_atom": 90}, {"atoms": "Zr6–O13", "group": "O(P)", "length_ang": 2.063, "bond_order": 0.63, "charge": -0.95, "hydrogen_bonds_accepted": 0, "angle_from_the_leaving_atom": 85}, {"atoms": "Zr6–O16", "group": "OH₂", "length_ang": 2.271, "bond_order": 0.34, "charge": -0.73, "hydrogen_bonds_accepted": 0, "angle_from_the_leaving_atom": 93}]}, {"point": "saddle 3", "what": "Between the two ends of its descents, Zr6–O10 forms.", "unstable_mode_per_cm": "134i", "that_mode_mostly_changes": ["Zr6–O10"], "free_energy_at_25_C_kJ_per_mol": {"ωB97M-V": -115.4, "PBE0-D3(BJ)": -85.3, "r²SCAN-D4": -106.6, "LC-ωPBE-D3(BJ)": -111.3, "ωB97M-V in C-PCM": -135.7}, "energy_without_thermal_terms_by_ωB97M-V_kJ_per_mol": -209.8, "centre": "Zr6", "centre's_charge": 1.87, "centre's_neighbours": [{"atoms": "Zr6–O5", "group": "OH(Zr), which leaves", "length_ang": 2.2, "bond_order": 0.42, "charge": -0.79, "hydrogen_bonds_accepted": 0}, {"atoms": "Zr6–O3", "group": "OH₂", "length_ang": 2.29, "bond_order": 0.33, "charge": -0.72, "hydrogen_bonds_accepted": 0, "angle_from_the_leaving_atom": 83}, {"atoms": "Zr6–F7", "group": "F", "length_ang": 1.983, "bond_order": 0.71, "charge": -0.57, "hydrogen_bonds_accepted": 0, "angle_from_the_leaving_atom": 110}, {"atoms": "Zr6–F8", "group": "F", "length_ang": 2.0, "bond_order": 0.66, "charge": -0.59, "hydrogen_bonds_accepted": 0, "angle_from_the_leaving_atom": 86}, {"atoms": "Zr6–F9", "group": "F", "length_ang": 1.978, "bond_order": 0.7, "charge": -0.57, "hydrogen_bonds_accepted": 0, "angle_from_the_leaving_atom": 154}, {"atoms": "Zr6–O10", "group": "O(P)", "length_ang": 2.984, "bond_order": 0.09, "charge": -1.04, "hydrogen_bonds_accepted": 1, "angle_from_the_leaving_atom": 77}, {"atoms": "Zr6–O14", "group": "O(P)", "length_ang": 2.145, "bond_order": 0.51, "charge": -1.0, "hydrogen_bonds_accepted": 0, "angle_from_the_leaving_atom": 80}]}, {"point": "intermediate 3", "what": "an intermediate with the bond whole, and a new group other than water on the metal", "molecules": "Zr₂H₁₀PO₁₀F₃ + H₂O", "free_energy_at_25_C_kJ_per_mol": {"ωB97M-V": -145.6, "PBE0-D3(BJ)": -119.8, "r²SCAN-D4": -137.2, "LC-ωPBE-D3(BJ)": -141.8, "ωB97M-V in C-PCM": -178.0}, "energy_without_thermal_terms_by_ωB97M-V_kJ_per_mol": -231.8, "centre": "Zr6", "centre's_charge": 1.87, "centre's_neighbours": [{"atoms": "Zr6–O5", "group": "OH(Zr), which leaves", "length_ang": 2.158, "bond_order": 0.48, "charge": -0.82, "hydrogen_bonds_accepted": 0}, {"atoms": "Zr6–F7", "group": "F", "length_ang": 2.013, "bond_order": 0.62, "charge": -0.56, "hydrogen_bonds_accepted": 1, "angle_from_the_leaving_atom": 83}, {"atoms": "Zr6–F8", "group": "F", "length_ang": 1.971, "bond_order": 0.72, "charge": -0.56, "hydrogen_bonds_accepted": 0, "angle_from_the_leaving_atom": 92}, {"atoms": "Zr6–F9", "group": "F", "length_ang": 2.012, "bond_order": 0.63, "charge": -0.56, "hydrogen_bonds_accepted": 1, "angle_from_the_leaving_atom": 175}, {"atoms": "Zr6–O10", "group": "O(P)", "length_ang": 2.217, "bond_order": 0.41, "charge": -0.98, "hydrogen_bonds_accepted": 1, "angle_from_the_leaving_atom": 87}, {"atoms": "Zr6–O14", "group": "O(P)", "length_ang": 2.164, "bond_order": 0.51, "charge": -1.0, "hydrogen_bonds_accepted": 0, "angle_from_the_leaving_atom": 86}], "imaginary_modes_counted_as_real_per_cm": ["7i"]}, {"point": "saddle 4", "what": "Between the two ends of its descents, Zr6–O5 breaks.", "unstable_mode_per_cm": "102i", "that_mode_mostly_changes": ["O5–Zr6"], "free_energy_at_25_C_kJ_per_mol": {"ωB97M-V": -102.0, "PBE0-D3(BJ)": -70.2, "r²SCAN-D4": -92.4, "LC-ωPBE-D3(BJ)": -94.2, "ωB97M-V in C-PCM": -136.6}, "energy_without_thermal_terms_by_ωB97M-V_kJ_per_mol": -184.8, "centre": "Zr6", "centre's_charge": 1.87, "centre's_neighbours": [{"atoms": "Zr6–O5", "group": "OH(Zr), which leaves", "length_ang": 2.957, "bond_order": 0.1, "charge": -0.81, "hydrogen_bonds_accepted": 1}, {"atoms": "Zr6–F7", "group": "F", "length_ang": 2.017, "bond_order": 0.59, "charge": -0.56, "hydrogen_bonds_accepted": 1, "angle_from_the_leaving_atom": 79}, {"atoms": "Zr6–F8", "group": "F", "length_ang": 1.973, "bond_order": 0.72, "charge": -0.56, "hydrogen_bonds_accepted": 0, "angle_from_the_leaving_atom": 149}, {"atoms": "Zr6–F9", "group": "F", "length_ang": 1.979, "bond_order": 0.7, "charge": -0.56, "hydrogen_bonds_accepted": 0, "angle_from_the_leaving_atom": 65}, {"atoms": "Zr6–O10", "group": "O(P)", "length_ang": 2.124, "bond_order": 0.57, "charge": -0.99, "hydrogen_bonds_accepted": 0, "angle_from_the_leaving_atom": 76}, {"atoms": "Zr6–O14", "group": "O(P)", "length_ang": 2.231, "bond_order": 0.4, "charge": -0.99, "hydrogen_bonds_accepted": 1, "angle_from_the_leaving_atom": 67}, {"atoms": "Zr6–O15", "group": "OH₂", "length_ang": 2.305, "bond_order": 0.32, "charge": -0.69, "hydrogen_bonds_accepted": 0, "angle_from_the_leaving_atom": 137}]}, {"point": "the products' complex", "molecules": "ZrH₆PO₆F₃ + ZrH₆O₅", "free_energy_at_25_C_kJ_per_mol": {"ωB97M-V": -102.6, "PBE0-D3(BJ)": -85.0, "r²SCAN-D4": -102.6, "LC-ωPBE-D3(BJ)": -100.8, "ωB97M-V in C-PCM": -122.5}, "energy_without_thermal_terms_by_ωB97M-V_kJ_per_mol": -191.2, "centre": "Zr6", "centre's_charge": 1.89, "centre's_neighbours": [{"atoms": "Zr6–O5", "group": "OH(Zr), which leaves", "length_ang": 5.353, "bond_order": 0, "charge": -0.83, "hydrogen_bonds_accepted": 1}, {"atoms": "Zr6–F7", "group": "F", "length_ang": 1.974, "bond_order": 0.71, "charge": -0.56, "hydrogen_bonds_accepted": 0}, {"atoms": "Zr6–F8", "group": "F", "length_ang": 2.005, "bond_order": 0.63, "charge": -0.55, "hydrogen_bonds_accepted": 1}, {"atoms": "Zr6–F9", "group": "F", "length_ang": 1.97, "bond_order": 0.72, "charge": -0.56, "hydrogen_bonds_accepted": 0}, {"atoms": "Zr6–O13", "group": "O(P)", "length_ang": 2.063, "bond_order": 0.62, "charge": -0.94, "hydrogen_bonds_accepted": 0}, {"atoms": "Zr6–O15", "group": "OH₂", "length_ang": 2.246, "bond_order": 0.36, "charge": -0.72, "hydrogen_bonds_accepted": 0}, {"atoms": "Zr6–O16", "group": "OH₂", "length_ang": 2.259, "bond_order": 0.36, "charge": -0.71, "hydrogen_bonds_accepted": 0}]}], "barrier": {"at_25_C_kJ_per_mol": {"ωB97M-V": 43.6, "PBE0-D3(BJ)": 49.6, "r²SCAN-D4": 44.9, "LC-ωPBE-D3(BJ)": 47.6, "ωB97M-V in C-PCM": 55.5}, "range_over_the_methods_kJ_per_mol": 11.9, "that_range_as_percent_of_ωB97M-V's_barrier": 27, "by_ωB97M-V_it_runs": "from intermediate 3 to saddle 4", "its_parts_by_ωB97M-V_kJ_per_mol": {"energy_in_a_vacuum": 153.1, "the_continuum": -106.1, "zero_point_energy": -3.9, "thermal_enthalpy": 1.2, "minus_T_times_entropy": -0.8}, "the_same_rise_by_the_structures'_B3LYP-D4_kJ_per_mol": 52.0}, "rates": [{"celsius": 25, "barrier_by_ωB97M-V_kJ_per_mol": 43.6, "log10_of_the_rate_per_second_with_1_mol_per_L_of_etchant": {"ωB97M-V": 5.2, "PBE0-D3(BJ)": 4.1, "r²SCAN-D4": 4.9, "LC-ωPBE-D3(BJ)": 4.5, "ωB97M-V in C-PCM": 3.1}}, {"celsius": 80, "barrier_by_ωB97M-V_kJ_per_mol": 43.9, "log10_of_the_rate_per_second_with_1_mol_per_L_of_etchant": {"ωB97M-V": 6.4, "PBE0-D3(BJ)": 5.6, "r²SCAN-D4": 6.3, "LC-ωPBE-D3(BJ)": 5.9, "ωB97M-V in C-PCM": 4.5}}, {"celsius": 160, "barrier_by_ωB97M-V_kJ_per_mol": 45.2, "log10_of_the_rate_per_second_with_1_mol_per_L_of_etchant": {"ωB97M-V": 7.5, "PBE0-D3(BJ)": 7.1, "r²SCAN-D4": 7.6, "LC-ωPBE-D3(BJ)": 7.3, "ωB97M-V in C-PCM": 6.0}}], "another_path": {"mechanism": "binding first: the metal takes a new group, beside its waters or in place of one, and the bond breaks afterwards", "points": ["the reactants' complex", "saddle 1", "intermediate 1", "saddle 2", "intermediate 2", {"point": "saddle 5", "what": "Between the two ends of its descents, Zr6–O5 breaks.", "unstable_mode_per_cm": "92i", "that_mode_mostly_changes": ["O5–Zr6"], "free_energy_at_25_C_kJ_per_mol": {"ωB97M-V": -96.0, "PBE0-D3(BJ)": -75.1, "r²SCAN-D4": -93.1, "LC-ωPBE-D3(BJ)": -93.9, "ωB97M-V in C-PCM": -109.9}, "energy_without_thermal_terms_by_ωB97M-V_kJ_per_mol": -179.8, "centre": "Zr6", "centre's_charge": 1.91, "centre's_neighbours": [{"atoms": "Zr6–O5", "group": "OH(Zr), which leaves", "length_ang": 3.265, "bond_order": 0.04, "charge": -0.78, "hydrogen_bonds_accepted": 1}, {"atoms": "Zr6–F7", "group": "F", "length_ang": 1.989, "bond_order": 0.67, "charge": -0.59, "hydrogen_bonds_accepted": 0, "angle_from_the_leaving_atom": 77}, {"atoms": "Zr6–F8", "group": "F", "length_ang": 2.047, "bond_order": 0.54, "charge": -0.58, "hydrogen_bonds_accepted": 1, "angle_from_the_leaving_atom": 95}, {"atoms": "Zr6–F9", "group": "F", "length_ang": 1.955, "bond_order": 0.76, "charge": -0.54, "hydrogen_bonds_accepted": 0, "angle_from_the_leaving_atom": 172}, {"atoms": "Zr6–O13", "group": "O(P)", "length_ang": 2.055, "bond_order": 0.63, "charge": -0.95, "hydrogen_bonds_accepted": 0, "angle_from_the_leaving_atom": 70}, {"atoms": "Zr6–O16", "group": "OH", "length_ang": 2.038, "bond_order": 0.71, "charge": -0.83, "hydrogen_bonds_accepted": 1, "angle_from_the_leaving_atom": 67}]}, "the products' complex"], "barrier_at_25_C_kJ_per_mol": {"ωB97M-V": 46.6, "PBE0-D3(BJ)": 38.3, "r²SCAN-D4": 39.4, "LC-ωPBE-D3(BJ)": 45.0, "ωB97M-V in C-PCM": 67.2}}, "a_third_path": {"mechanism": "binding first: the metal takes a new group, beside its waters or in place of one, and the bond breaks afterwards", "points": ["the reactants' complex", "saddle 1", "intermediate 1", "saddle 2", "intermediate 2", {"point": "saddle 6", "what": "Between the two ends of its descents, H25 moves from O14 to O5.", "unstable_mode_per_cm": "448i", "that_mode_mostly_changes": ["O14–H25", "O5–H25"], "free_energy_at_25_C_kJ_per_mol": {"ωB97M-V": -107.3, "PBE0-D3(BJ)": -85.1, "r²SCAN-D4": -106.4, "LC-ωPBE-D3(BJ)": -106.1, "ωB97M-V in C-PCM": -116.7}, "energy_without_thermal_terms_by_ωB97M-V_kJ_per_mol": -195.8, "note": "By ωB97M-V, with the thermal terms, it lies under a neighbouring minimum, and so is no barrier from that side.", "centre": "Zr6", "centre's_charge": 1.89, "centre's_neighbours": [{"atoms": "Zr6–O5", "group": "OH₂(Zr), which leaves", "length_ang": 2.349, "bond_order": 0.28, "charge": -0.74, "hydrogen_bonds_accepted": 0}, {"atoms": "Zr6–F7", "group": "F", "length_ang": 1.963, "bond_order": 0.75, "charge": -0.54, "hydrogen_bonds_accepted": 0, "angle_from_the_leaving_atom": 178}, {"atoms": "Zr6–F8", "group": "F", "length_ang": 2.007, "bond_order": 0.62, "charge": -0.57, "hydrogen_bonds_accepted": 1, "angle_from_the_leaving_atom": 81}, {"atoms": "Zr6–F9", "group": "F", "length_ang": 1.972, "bond_order": 0.72, "charge": -0.56, "hydrogen_bonds_accepted": 0, "angle_from_the_leaving_atom": 87}, {"atoms": "Zr6–O13", "group": "O(P)", "length_ang": 2.052, "bond_order": 0.67, "charge": -0.95, "hydrogen_bonds_accepted": 0, "angle_from_the_leaving_atom": 79}, {"atoms": "Zr6–O16", "group": "OH₂", "length_ang": 2.25, "bond_order": 0.35, "charge": -0.72, "hydrogen_bonds_accepted": 0, "angle_from_the_leaving_atom": 90}], "other_changing_bonds": [{"atoms": "O5–H25", "length_ang": 1.152, "bond_order": 0.47}, {"atoms": "O14–H25", "length_ang": 1.276, "bond_order": 0.35}]}, {"point": "intermediate 4", "what": "an intermediate with the bond whole, and a new group other than water on the metal", "molecules": "Zr₂H₁₂PO₁₁F₃", "free_energy_at_25_C_kJ_per_mol": {"ωB97M-V": -99.7, "PBE0-D3(BJ)": -77.2, "r²SCAN-D4": -97.1, "LC-ωPBE-D3(BJ)": -97.7, "ωB97M-V in C-PCM": -105.3}, "energy_without_thermal_terms_by_ωB97M-V_kJ_per_mol": -195.2, "centre": "Zr6", "centre's_charge": 1.89, "centre's_neighbours": [{"atoms": "Zr6–O5", "group": "OH₂(Zr), which leaves", "length_ang": 2.392, "bond_order": 0.24, "charge": -0.7, "hydrogen_bonds_accepted": 0}, {"atoms": "Zr6–F7", "group": "F", "length_ang": 1.96, "bond_order": 0.76, "charge": -0.54, "hydrogen_bonds_accepted": 0, "angle_from_the_leaving_atom": 179}, {"atoms": "Zr6–F8", "group": "F", "length_ang": 2.006, "bond_order": 0.62, "charge": -0.57, "hydrogen_bonds_accepted": 1, "angle_from_the_leaving_atom": 79}, {"atoms": "Zr6–F9", "group": "F", "length_ang": 1.973, "bond_order": 0.72, "charge": -0.56, "hydrogen_bonds_accepted": 0, "angle_from_the_leaving_atom": 86}, {"atoms": "Zr6–O13", "group": "O(P)", "length_ang": 2.036, "bond_order": 0.7, "charge": -0.94, "hydrogen_bonds_accepted": 0, "angle_from_the_leaving_atom": 78}, {"atoms": "Zr6–O16", "group": "OH₂", "length_ang": 2.248, "bond_order": 0.35, "charge": -0.72, "hydrogen_bonds_accepted": 0, "angle_from_the_leaving_atom": 90}]}, {"point": "saddle 7", "what": "Between the two ends of its descents, Zr6–O5 breaks.", "unstable_mode_per_cm": "160i", "that_mode_mostly_changes": ["O5–Zr6"], "free_energy_at_25_C_kJ_per_mol": {"ωB97M-V": -93.3, "PBE0-D3(BJ)": -74.8, "r²SCAN-D4": -93.5, "LC-ωPBE-D3(BJ)": -92.8, "ωB97M-V in C-PCM": -109.7}, "energy_without_thermal_terms_by_ωB97M-V_kJ_per_mol": -179.3, "centre": "Zr6", "centre's_charge": 1.91, "centre's_neighbours": [{"atoms": "Zr6–O5", "group": "OH₂(Zr), which leaves", "length_ang": 3.249, "bond_order": 0.04, "charge": -0.71, "hydrogen_bonds_accepted": 0}, {"atoms": "Zr6–F7", "group": "F", "length_ang": 1.994, "bond_order": 0.66, "charge": -0.59, "hydrogen_bonds_accepted": 0, "angle_from_the_leaving_atom": 77}, {"atoms": "Zr6–F8", "group": "F", "length_ang": 2.042, "bond_order": 0.56, "charge": -0.59, "hydrogen_bonds_accepted": 1, "angle_from_the_leaving_atom": 92}, {"atoms": "Zr6–F9", "group": "F", "length_ang": 1.953, "bond_order": 0.76, "charge": -0.54, "hydrogen_bonds_accepted": 0, "angle_from_the_leaving_atom": 172}, {"atoms": "Zr6–O13", "group": "O(P)", "length_ang": 2.047, "bond_order": 0.66, "charge": -0.95, "hydrogen_bonds_accepted": 0, "angle_from_the_leaving_atom": 72}, {"atoms": "Zr6–O16", "group": "OH", "length_ang": 2.056, "bond_order": 0.68, "charge": -0.83, "hydrogen_bonds_accepted": 1, "angle_from_the_leaving_atom": 66}]}, "the products' complex"], "barrier_at_25_C_kJ_per_mol": {"ωB97M-V": 49.3, "PBE0-D3(BJ)": 38.6, "r²SCAN-D4": 39.0, "LC-ωPBE-D3(BJ)": 46.2, "ωB97M-V in C-PCM": 71.8}}, "other_minima": [{"point": "intermediate 5", "what": "an intermediate with the bond whole, and a new group other than water on the metal", "molecules": "Zr₂H₁₀PO₁₀F₃ + H₂O", "free_energy_at_25_C_kJ_per_mol": {"ωB97M-V": -134.6, "PBE0-D3(BJ)": -111.0, "r²SCAN-D4": -129.2, "LC-ωPBE-D3(BJ)": -129.8, "ωB97M-V in C-PCM": -161.8}, "energy_without_thermal_terms_by_ωB97M-V_kJ_per_mol": -219.2, "centre": "Zr6", "centre's_charge": 1.82, "centre's_neighbours": [{"atoms": "Zr6–O5", "group": "O(Zr), which leaves", "length_ang": 2.039, "bond_order": 0.71, "charge": -0.8, "hydrogen_bonds_accepted": 0}, {"atoms": "Zr6–F7", "group": "F", "length_ang": 2.067, "bond_order": 0.52, "charge": -0.6, "hydrogen_bonds_accepted": 1, "angle_from_the_leaving_atom": 178}, {"atoms": "Zr6–F8", "group": "F", "length_ang": 1.991, "bond_order": 0.67, "charge": -0.59, "hydrogen_bonds_accepted": 0, "angle_from_the_leaving_atom": 91}, {"atoms": "Zr6–F9", "group": "F", "length_ang": 1.985, "bond_order": 0.69, "charge": -0.58, "hydrogen_bonds_accepted": 0, "angle_from_the_leaving_atom": 93}, {"atoms": "Zr6–O10", "group": "O(P)", "length_ang": 2.187, "bond_order": 0.47, "charge": -1.01, "hydrogen_bonds_accepted": 0, "angle_from_the_leaving_atom": 93}, {"atoms": "Zr6–O14", "group": "O(P)", "length_ang": 2.268, "bond_order": 0.37, "charge": -0.99, "hydrogen_bonds_accepted": 1, "angle_from_the_leaving_atom": 89}]}], "ways_into_side_wells": [{"from": "intermediate 1", "to": "intermediate 5", "point": "saddle 8", "what": "Between the two ends of its descents, Zr6–O14 forms and H20 moves from O14 to O4.", "unstable_mode_per_cm": "81i", "that_mode_mostly_changes": ["Zr6–O14"], "free_energy_at_25_C_kJ_per_mol": {"ωB97M-V": -106.0, "PBE0-D3(BJ)": -88.3, "r²SCAN-D4": -106.9, "LC-ωPBE-D3(BJ)": -102.0, "ωB97M-V in C-PCM": -138.5}, "energy_without_thermal_terms_by_ωB97M-V_kJ_per_mol": -187.5, "centre": "Zr6", "centre's_charge": 1.88, "centre's_neighbours": [{"atoms": "Zr6–O5", "group": "O(Zr), which leaves", "length_ang": 2.004, "bond_order": 0.8, "charge": -0.81, "hydrogen_bonds_accepted": 0}, {"atoms": "Zr6–F7", "group": "F", "length_ang": 1.979, "bond_order": 0.69, "charge": -0.58, "hydrogen_bonds_accepted": 0, "angle_from_the_leaving_atom": 91}, {"atoms": "Zr6–F8", "group": "F", "length_ang": 2.065, "bond_order": 0.52, "charge": -0.6, "hydrogen_bonds_accepted": 1, "angle_from_the_leaving_atom": 167}, {"atoms": "Zr6–F9", "group": "F", "length_ang": 1.957, "bond_order": 0.75, "charge": -0.55, "hydrogen_bonds_accepted": 0, "angle_from_the_leaving_atom": 99}, {"atoms": "Zr6–O10", "group": "O(P)", "length_ang": 2.109, "bond_order": 0.55, "charge": -0.97, "hydrogen_bonds_accepted": 0, "angle_from_the_leaving_atom": 90}, {"atoms": "Zr6–O14", "group": "OH(P)", "length_ang": 2.98, "bond_order": 0.07, "charge": -0.9, "hydrogen_bonds_accepted": 0, "angle_from_the_leaving_atom": 82}], "other_changing_bonds": [{"atoms": "O4–H20", "length_ang": 1.468, "bond_order": 0.21}, {"atoms": "O14–H20", "length_ang": 1.046, "bond_order": 0.61}], "other_imaginary_modes_counted_as_real_per_cm": ["137i"]}], "net_reaction": {"about": "That bond's reaction with the neutral reagent, between separate molecules in the continuum with no explicit water, each at 1 mol/L but for water, which is pure. Against eight measured equilibria, ωB97M-V's net reactions are 28 kJ/mol (109%) too favourable for the four in which HF replaces a borate's OH, and 6 (47%) off on average for the rest.", "smiles": "O=P(O)(O)O + [OH][Zr]([OH])([OH])[O][Zr]([F])([F])[F] >> O=P(O)(O)[O][Zr]([F])([F])[F] + [OH][Zr]([OH])([OH])[OH]", "free_energy_at_25_C_kJ_per_mol": {"ωB97M-V": 1.6, "PBE0-D3(BJ)": 3.2, "r²SCAN-D4": 5.1, "LC-ωPBE-D3(BJ)": -1.2, "CCSD(T)": 5.1, "ωB97M-V in C-PCM": 14.9}, "energy_without_thermal_terms_by_ωB97M-V_kJ_per_mol": 8.8}, "other_saddles_or_held_points": {"about": "These are the structures' own B3LYP-D4 energies, with no thermal terms, above the reactants' complex. None is on the paths above.", "list": [{"between": ["the reactants' complex", "an intermediate with the bond whole, and a new group other than water on the metal"], "is_a_saddle": true, "energy_kJ_per_mol": 23.7, "changing_bonds_ang": ["Zr–O 3.40"]}, {"between": ["the reactants' complex", "intermediate 2"], "is_a_saddle": false, "energy_kJ_per_mol": 29.0, "changing_bonds_ang": ["Zr–O 3.14"]}, {"between": ["intermediate 1", "an intermediate with the bond whole, and a new group other than water on the metal"], "is_a_saddle": true, "energy_kJ_per_mol": 36.6, "changing_bonds_ang": ["Zr–O 2.59", "Zr–O 2.78"]}, {"between": ["intermediate 3", "an intermediate with the bond whole, and a new group other than water on the metal"], "is_a_saddle": true, "energy_kJ_per_mol": 37.5, "changing_bonds_ang": ["O–H 1.81", "O–H 1.24", "O–H 1.18"]}]}, "starts_in_the_search": 10175, "doubts": ["Some of these results are doubtful; see the notes after them."], "series": ["MF₃–OM(OH)₃, in which what changes is the element M", "ZrF₃–OZr(OH)₃ with each etchant"], "structures_ang": {"the separate cluster": ["O -1.064 2.371 -0.874", "Zr -0.088 0.650 -0.925", "O -1.231 -0.788 -1.661", "O 1.589 0.821 -1.964", "O 0.393 0.141 0.952", "Zr 0.388 -1.192 2.327", "F 1.721 -0.667 3.659", "F -1.405 -1.240 3.106", "F 0.851 -2.907 1.510", "H -1.954 2.585 -1.188", "H -1.088 -1.344 -2.441", "H 1.889 1.569 -2.501"], "the reactants' complex": ["O 3.838 -0.336 0.974", "Zr 1.963 -0.495 0.355", "O 2.306 1.316 -0.942", "O -1.768 -0.866 0.274", "O 0.623 0.472 1.341", "Zr -1.199 0.248 2.162", "F -0.847 1.159 3.882", "F -2.045 1.859 1.289", "F -2.914 -0.596 2.790", "O -1.543 1.883 -3.708", "P -1.024 1.575 -2.229", "O -0.920 0.077 -2.011", "O 0.236 2.366 -2.048", "O -2.217 2.152 -1.345", "O 1.504 -2.318 1.147", "O 1.273 -1.237 -1.623", "O -0.366 -1.727 2.838", "H 4.184 0.255 1.659", "H 3.043 1.321 -1.572", "H -2.688 -1.153 0.168", "H 2.068 -3.100 1.220", "H -1.463 -0.519 -0.620", "H 1.505 1.734 -1.406", "H -2.126 2.030 -0.366", "H -2.323 1.369 -3.980", "H 1.062 -2.183 -1.670", "H 0.432 -0.735 -1.893", "H -0.960 -2.456 3.073", "H 0.367 -2.096 2.241"], "saddle 1": ["O -0.085 -2.263 0.645", "Zr -0.232 -1.260 -1.131", "O 1.674 -0.248 -0.479", "O 0.110 -0.030 -3.058", "O -1.237 0.326 -0.522", "Zr -1.276 2.278 -0.459", "F -0.642 2.430 -2.380", "F -3.046 2.957 -0.971", "F 0.107 3.605 0.046", "O 1.502 0.920 4.027", "P 0.521 0.517 2.819", "O -0.857 0.916 3.281", "O 0.978 1.151 1.527", "O 0.693 -1.055 2.765", "O 1.385 -2.537 -2.181", "O -2.075 2.399 1.613", "O -1.560 -2.413 -1.997", "H -0.596 -3.064 0.832", "H 2.466 -0.775 -0.293", "H 0.967 -0.086 -3.509", "H 2.439 0.729 3.854", "H -0.098 0.929 -2.948", "H 1.480 0.319 0.350", "H 1.142 -2.997 -3.002", "H 2.280 -2.184 -2.322", "H -1.617 1.811 2.323", "H -3.032 2.360 1.769", "H 0.365 -1.526 1.915", "H -1.758 -3.205 -2.511"], "intermediate 1": ["O 3.179 -1.817 -0.559", "Zr 1.266 -1.283 -0.563", "O 1.286 0.175 -2.348", "O 1.215 -2.857 -2.266", "O 1.383 0.399 0.443", "Zr 0.572 2.180 0.701", "F 2.032 3.420 0.123", "F -0.101 2.185 -1.247", "F 1.115 2.469 2.612", "O -3.110 0.481 2.770", "P -2.016 0.059 1.690", "O -2.629 -0.614 0.498", "O -1.292 1.368 1.388", "O -1.067 -0.921 2.480", "O -0.891 -1.364 -1.287", "O -0.725 4.151 0.879", "O 0.479 -2.349 0.996", "H 3.641 -2.558 -0.975", "H 0.983 -0.135 -3.216", "H 2.018 -3.094 -2.758", "H -3.700 -0.241 3.048", "H 0.471 -2.942 -2.884", "H 0.759 0.984 -2.128", "H -1.596 -1.088 -0.617", "H -1.106 -0.916 -2.120", "H -0.288 4.973 1.158", "H -1.547 4.096 1.394", "H 0.134 -3.249 0.895", "H -0.463 -1.511 1.895"], "saddle 2": ["O -1.131 -0.144 3.398", "Zr 0.178 0.140 1.525", "O 1.657 -0.567 2.600", "O 0.249 2.154 1.757", "O 0.925 0.276 -0.334", "Zr 0.430 1.406 -2.116", "F 2.346 1.822 -2.455", "F -1.555 1.391 -1.607", "F -0.087 2.423 -3.752", "O -0.554 -2.501 -1.700", "P 0.764 -1.948 -2.474", "O 1.174 -2.863 -3.568", "O 0.390 -0.507 -2.956", "O 1.757 -1.783 -1.302", "O 0.436 3.143 -0.657", "O -0.481 -2.014 1.039", "O -1.943 0.386 0.744", "H -2.101 -0.186 3.366", "H -0.847 -0.725 4.122", "H 1.164 3.783 -0.715", "H -1.337 -2.643 -2.258", "H -0.128 2.688 2.471", "H 1.900 -1.251 3.237", "H 0.362 2.867 0.317", "H 1.430 -0.781 -0.733", "H 0.062 -2.727 1.412", "H -0.587 -2.222 0.080", "H -1.937 0.765 -0.176", "H -2.536 -0.382 0.732"], "intermediate 2": ["O -0.414 -1.803 2.913", "Zr -0.326 -0.556 1.414", "O -0.341 1.066 3.070", "O 0.007 -1.871 -0.146", "O 0.123 1.202 0.251", "Zr 1.365 1.441 -1.526", "F 2.859 1.364 -0.159", "F 2.571 1.619 -3.093", "F 1.030 3.386 -1.484", "O -1.488 -1.346 -2.259", "P -1.717 0.185 -2.592", "O -2.606 0.778 -1.426", "O -0.339 0.888 -2.549", "O -2.415 0.328 -3.894", "O 1.949 -0.344 1.713", "O 1.824 -0.779 -1.657", "O -2.267 -0.200 0.953", "H -0.259 -2.075 3.825", "H -0.509 1.989 2.821", "H 0.086 -2.825 0.006", "H -0.940 -1.557 -1.439", "H 2.725 -1.069 -1.447", "H -0.839 0.903 3.887", "H 2.479 -1.153 1.795", "H -3.036 -0.648 1.333", "H 2.425 0.250 1.084", "H 1.198 -1.323 -1.084", "H -2.480 0.388 -0.494", "H -0.666 1.765 0.185"], "saddle 3": ["O -3.581 -0.413 0.436", "Zr -1.590 0.653 0.160", "O 1.241 0.240 2.290", "O -1.264 1.089 2.099", "O 0.351 1.331 -0.331", "Zr 2.377 1.078 0.487", "F 3.650 2.280 -0.445", "F 2.005 2.715 1.573", "F 3.816 0.077 1.404", "O 1.436 -1.725 0.080", "P 1.843 -1.423 -1.363", "O 2.926 -2.513 -1.852", "O 0.738 -1.496 -2.384", "O 2.574 -0.051 -1.327", "O -1.492 -0.258 -1.920", "O -1.012 -1.441 0.609", "O -2.690 2.103 -0.510", "H -4.398 0.106 0.516", "H 0.302 0.583 2.363", "H -3.678 -1.189 1.013", "H -1.477 1.925 2.539", "H 1.165 -0.728 2.246", "H -0.012 -1.622 0.401", "H -3.513 2.356 -0.948", "H -1.693 0.319 -2.672", "H -1.521 -2.175 0.234", "H -0.628 -0.749 -2.138", "H 3.704 -2.577 -1.274", "H 0.422 1.504 -1.286"], "intermediate 3": ["O -4.088 -0.538 0.464", "Zr -2.463 0.469 -0.073", "O -1.857 -0.433 -1.996", "O -2.256 1.130 2.063", "O -0.512 1.434 -0.025", "Zr 1.434 1.063 0.831", "F 0.374 0.825 2.525", "F 1.964 2.948 0.604", "F 3.171 0.563 1.715", "O 1.157 -1.060 0.254", "P 1.631 -0.902 -1.232", "O 2.893 -1.815 -1.475", "O 0.595 -1.250 -2.256", "O 2.071 0.592 -1.183", "O 4.708 -1.285 0.348", "O -1.383 -1.388 0.632", "O -3.336 1.936 -0.991", "H -4.219 -1.253 1.102", "H -2.087 0.055 -2.803", "H -1.331 1.065 2.403", "H -2.832 0.703 2.718", "H -0.898 -0.759 -2.102", "H -0.389 -1.391 0.496", "H -3.562 2.598 -1.654", "H 5.495 -0.846 -0.012", "H -1.721 -2.253 0.356", "H 3.640 -1.643 -0.813", "H 4.260 -0.603 0.892", "H -0.459 2.037 -0.786"], "saddle 4": ["O 0.260 2.343 -2.961", "Zr 0.482 1.906 -0.708", "O 0.742 -0.177 -1.560", "O -1.684 1.319 -1.175", "O 0.436 0.869 1.059", "Zr -1.068 -1.593 1.708", "F -2.115 -0.903 0.129", "F -2.070 -2.663 3.029", "F -1.615 0.003 2.742", "O 0.796 -1.855 2.692", "P 1.748 -1.997 1.451", "O 2.573 -0.642 1.328", "O 2.683 -3.147 1.460", "O 0.646 -1.977 0.334", "O -1.487 -3.623 0.698", "O -0.183 3.649 -0.109", "O 2.407 2.312 -0.929", "H 0.862 2.986 -3.371", "H 0.236 -0.458 -2.338", "H -2.366 1.975 -0.963", "H -1.942 0.478 -0.719", "H 1.913 0.111 1.262", "H -0.991 4.138 0.094", "H 0.117 1.311 1.860", "H -2.342 -4.064 0.835", "H -1.261 -3.731 -0.240", "H -0.619 2.500 -3.342", "H 3.135 1.857 -1.374", "H 0.707 -0.926 -0.889"], "the products' complex": ["O -0.335 1.368 2.367", "Zr 0.979 1.891 0.977", "O -0.954 2.748 0.015", "O 1.248 1.130 -0.947", "O 2.431 0.674 1.800", "Zr -2.098 -1.110 -0.428", "F -3.413 -1.266 -1.892", "F -2.628 0.669 0.328", "F -3.135 -2.019 0.979", "O 1.938 -1.384 -0.874", "P 1.115 -2.067 0.290", "O 0.922 -3.520 0.014", "O -0.219 -1.283 0.405", "O 1.908 -1.831 1.626", "O -0.922 0.044 -1.954", "O -1.433 -3.110 -1.241", "O 1.776 3.674 1.193", "H -1.182 0.935 2.183", "H -1.681 2.086 0.063", "H -0.621 -3.524 -0.842", "H 1.768 -0.386 -0.945", "H 1.748 1.665 -1.583", "H -0.890 3.010 -0.918", "H -1.357 0.601 -2.618", "H 2.153 -0.836 1.763", "H -0.096 0.526 -1.633", "H -2.019 -3.808 -1.573", "H 1.639 4.319 1.902", "H 3.357 0.804 1.542"], "saddle 5": ["O 0.000 -0.030 2.491", "Zr -0.918 -0.943 0.923", "O -0.581 -3.152 1.409", "O -1.104 -1.812 -1.137", "O -1.320 0.777 -0.073", "Zr 0.937 1.176 -2.398", "F -0.230 2.766 -2.653", "F 1.937 -0.554 -1.955", "F 2.123 1.615 -3.889", "O 2.084 4.013 0.771", "P 1.352 2.726 0.681", "O -0.213 2.947 0.744", "O 1.632 1.919 -0.613", "O 1.738 1.797 1.902", "O 1.275 -1.332 0.442", "O -0.574 -0.065 -2.975", "O -2.686 -1.318 1.691", "H 1.065 1.068 2.135", "H 0.310 -3.536 1.446", "H -0.908 -1.181 -1.910", "H -0.506 0.218 3.279", "H -0.712 -2.674 -1.347", "H -1.136 -3.637 2.041", "H 1.579 -1.100 -0.474", "H -0.731 2.131 0.418", "H 1.914 -0.935 1.055", "H -1.400 0.306 -3.321", "H -1.835 0.837 -0.891", "H -3.093 -2.026 2.210"], "saddle 6": ["O -1.254 2.293 0.626", "Zr 0.567 1.551 0.436", "O 2.416 0.212 0.781", "O 0.573 0.902 -1.532", "O -0.470 -0.519 0.941", "Zr -2.310 -1.336 -0.268", "F -3.831 -1.975 -1.332", "F -3.177 0.264 0.576", "F -2.668 -2.521 1.267", "O 1.366 -1.579 -2.108", "P 0.776 -2.621 -1.053", "O 1.219 -3.988 -1.434", "O -0.778 -2.429 -1.088", "O 1.216 -2.149 0.362", "O 0.729 1.495 2.725", "O -1.845 0.084 -1.950", "O 1.623 3.155 0.268", "H -2.042 1.717 0.668", "H 3.202 0.458 0.267", "H -0.906 0.460 -1.896", "H 1.107 -0.630 -1.908", "H 0.955 1.480 -2.210", "H 2.228 -0.743 0.583", "H 0.244 2.158 3.244", "H 0.329 -1.332 0.781", "H 1.598 1.387 3.146", "H -2.442 0.834 -2.102", "H 2.257 3.878 0.320", "H -0.684 -0.507 1.890"], "intermediate 4": ["O -1.229 2.276 0.648", "Zr 0.605 1.575 0.438", "O 2.395 0.185 0.755", "O 0.567 0.926 -1.526", "O -0.497 -0.517 0.984", "Zr -2.327 -1.364 -0.303", "F -3.826 -2.014 -1.385", "F -3.165 0.248 0.548", "F -2.709 -2.525 1.246", "O 1.365 -1.564 -2.103", "P 0.807 -2.614 -1.032", "O 1.220 -3.979 -1.463", "O -0.756 -2.425 -1.046", "O 1.280 -2.167 0.364", "O 0.780 1.499 2.720", "O -1.833 0.070 -1.963", "O 1.638 3.187 0.260", "H -2.016 1.697 0.676", "H 3.179 0.404 0.227", "H -0.899 0.458 -1.887", "H 1.108 -0.618 -1.894", "H 0.939 1.497 -2.215", "H 2.168 -0.774 0.565", "H 0.297 2.146 3.260", "H 0.228 -1.263 0.886", "H 1.642 1.360 3.146", "H -2.436 0.812 -2.127", "H 2.216 3.957 0.295", "H -0.741 -0.477 1.926"], "saddle 7": ["O -0.227 -0.384 2.699", "Zr -0.906 -1.623 0.991", "O -0.497 -3.476 1.472", "O -1.083 -2.151 -1.109", "O -1.278 0.365 -0.009", "Zr 0.872 0.955 -2.373", "F -0.498 2.381 -2.624", "F 1.955 -0.716 -1.924", "F 1.986 1.485 -3.887", "O 2.108 3.495 1.169", "P 1.208 2.210 0.826", "O -0.262 2.543 0.943", "O 1.550 1.831 -0.651", "O 1.695 1.127 1.772", "O 1.289 -1.229 0.584", "O -0.563 -0.421 -2.894", "O -2.743 -1.584 1.696", "H 0.492 0.296 2.495", "H 0.165 -4.154 1.280", "H -0.877 -1.475 -1.867", "H 1.882 4.287 0.652", "H -0.848 -3.043 -1.411", "H -0.904 0.050 3.243", "H 1.560 -1.195 -0.364", "H -1.006 1.264 0.376", "H 1.642 -0.388 0.985", "H -1.403 -0.088 -3.247", "H -1.943 0.506 -0.699", "H -3.366 -0.867 1.876"], "intermediate 5": ["O 0.695 -3.060 2.132", "Zr 0.234 -2.082 0.166", "O 1.279 -3.500 -0.723", "O -0.800 -1.033 -1.475", "O 1.476 -0.623 0.206", "Zr 1.848 1.296 -0.375", "F 2.176 3.226 -1.039", "F 2.334 0.697 -2.211", "F 3.462 1.453 0.769", "O 0.483 2.133 1.114", "P -0.851 2.040 0.323", "O -1.449 3.484 0.097", "O -1.926 1.212 0.966", "O -0.315 1.476 -1.035", "O 0.314 5.116 -0.932", "O -1.548 -3.558 -0.183", "O -1.367 -1.235 1.453", "H 0.562 -2.595 2.975", "H 1.127 -4.450 -0.823", "H -1.717 -1.253 -1.705", "H -0.716 -0.028 -1.408", "H -0.804 4.147 -0.317", "H -2.466 -3.257 -0.083", "H -1.610 -0.252 1.308", "H 0.086 5.402 -1.830", "H -1.538 -4.170 -0.936", "H 1.495 -3.603 2.226", "H -1.526 -1.467 2.381", "H 1.065 4.483 -1.040"], "saddle 8": ["O 1.362 -2.444 2.547", "Zr 0.417 -1.867 0.536", "O 1.480 -3.363 -0.221", "O -0.916 -1.411 -0.955", "O 1.561 -0.330 0.209", "Zr 1.899 1.364 -0.806", "F 2.109 0.347 -2.490", "F 1.806 3.035 -2.016", "F 3.636 1.839 -0.041", "O 0.319 2.288 0.242", "P -1.145 1.972 -0.147", "O -1.832 3.295 -0.635", "O -1.964 1.347 0.935", "O -0.999 1.053 -1.430", "O -0.294 4.658 -2.207", "O -1.115 -3.572 1.123", "O -0.987 -0.834 1.973", "H 1.639 -3.366 2.679", "H 1.441 -4.323 -0.113", "H -1.026 0.022 -1.257", "H -1.728 -1.912 -1.117", "H -1.268 3.856 -1.275", "H -2.018 -3.315 1.369", "H -0.734 -0.667 2.894", "H -0.607 4.670 -3.125", "H -1.206 -4.331 0.523", "H 1.038 -2.128 3.406", "H -1.387 0.023 1.614", "H 0.519 4.096 -2.212"]}, "notes_on_the_results": {"doubts": ["For saddle 8: a further imaginary mode of 137i cm⁻¹ remained, though it was pushed along that mode and relaxed again."]}, "run_times": ["search by a learned potential (OrbMol-v2) plus a model of solvation (29 atoms): 859 s on 32 vCPUs (AMD EPYC).", "convergence of saddles, with the descents to their ends, by B3LYP-D4 in C-PCM water, in PySCF, 27 runs (29 atoms): 263 to 3,813 s each on 16 vCPUs (AMD EPYC, Intel Xeon).", "relaxation of the lowest candidates by B3LYP-D4 in C-PCM water, in PySCF, 13 runs (29 atoms): 88 to 1,742 s each on 16 vCPUs (AMD EPYC, Intel Xeon).", "search by a learned potential (OrbMol-v2) plus a model of solvation, 7 runs (11 to 29 atoms): 78 to 3,950 s each on 16 vCPUs (AMD EPYC, Intel Xeon).", "vibrations by B3LYP-D4 in C-PCM water, in PySCF, 20 runs (29 atoms): 1,102 to 2,494 s each on 32 vCPUs (AMD EPYC, Intel Xeon).", "def2-TZVPD single points in PySCF, in four functionals in SMD water, and in ωB97M-V also in C-PCM and a vacuum, 31 runs (29 atoms): 1,203 to 2,034 s each on 8 vCPUs (AMD EPYC, Intel Xeon).", "relaxed scan of a bond by B3LYP-D4 in C-PCM water, in PySCF (29 atoms): 2,640 s on 16 vCPUs (Intel Xeon).", "relaxation of the lowest candidates by B3LYP-D4 in C-PCM water, in PySCF (12 atoms): 919 s on 8 vCPUs (AMD EPYC).", "vibrations by B3LYP-D4 in C-PCM water, in PySCF, 4 runs (11 to 17 atoms): 115 to 248 s each on 16 vCPUs (AMD EPYC).", "relaxation of the lowest candidates by B3LYP-D4 in C-PCM water, in PySCF, 5 runs (8 to 17 atoms): 66 to 967 s each on 4 vCPUs (AMD EPYC, Intel Xeon).", "def2-TZVPD single points in PySCF, in four functionals in SMD water, and in ωB97M-V also in C-PCM and a vacuum, 6 runs (8 to 17 atoms): 120 to 476 s each on 4 vCPUs (AMD EPYC, Intel Xeon).", "search by a learned potential (OrbMol-v2) plus a model of solvation, 2 runs (8 to 9 atoms): 161 to 228 s each on 4 vCPUs (AMD EPYC).", "vibrations by B3LYP-D4 in C-PCM water, in PySCF, 2 runs (8 to 9 atoms): 79 to 128 s each on 4 vCPUs (AMD EPYC)."]}